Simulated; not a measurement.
{"material": "amorphous Si₅₂B₄₂C₆ at 2.485 g/cm³", "nominal_atomic_percent": {"B": 42.0, "C": 6.0, "Si": 52.0}, "how_its_cells_were_made": "Learned potentials (NEPs) cooled 6 melts of about 100 atoms (starting temperature 2500 to 2800 K) at 5.4 to 6.1 K/ps, at the stated density. Of several coolings of each, the amorphous one of lowest energy was annealed by the learned potential PET-MAD. The amorphous ones were 5 from NEP89 and 1 from the NEP fitted to PBEsol. VASP, in r²SCAN+rVV10 without spin, then relaxed each glass's atoms at 0 K. Springs hindered gas molecules from forming while it was hot. The density is an input. So fast a quench leaves far more dangling bonds than a real film has, and the composition may really crystallise or unmix.", "cell": "Number 5 of 6. One cell's values scatter about the glass's.", "atoms_in_the_cell": {"B": 42, "C": 6, "Si": 52}, "structure": {"method": "A learned potential's quench, last relaxed in r²SCAN+rVV10 by our DFT code.", "cubic_cell_side_angstrom": 10.99, "positions_angstrom": {"B": [[0.98, 9.79, 2.38], [8.58, 8.21, 5.44], [9.01, 6.88, 6.54], [2.98, 1.26, 5.9], [4.15, 4.66, 8.49], [5.04, 0.05, 4.01], [6.11, 8.61, 6.97], [2.02, 0.81, 1.73], [6.09, 6.95, 6.31], [2.09, 2.68, 8.53], [3.04, 1.62, 7.63], [3.94, 10.86, 5.34], [8.36, 7.22, 8.24], [3.08, 8.01, 6.33], [4.71, 1.66, 8.18], [3.95, 0.41, 7.0], [7.52, 6.08, 7.08], [8.99, 8.54, 7.17], [3.4, 1.98, 9.42], [4.68, 3.13, 9.29], [8.51, 6.94, 2.48], [7.47, 8.73, 8.06], [9.19, 6.99, 9.77], [6.69, 0.24, 4.17], [10.89, 7.46, 10.06], [7.67, 9.4, 6.42], [3.07, 9.25, 5.08], [3.54, 6.02, 1.06], [0.34, 7.76, 0.77], [5.79, 1.3, 3.09], [1.38, 7.25, 9.3], [4.11, 6.22, 3.71], [9.93, 7.23, 1.71], [7.61, 6.7, 5.44], [2.47, 4.31, 7.94], [6.53, 7.21, 8.03], [6.78, 8.27, 5.36], [1.76, 8.22, 5.22], [3.05, 3.71, 9.52], [3.69, 4.64, 6.76], [10.23, 0.38, 3.73], [9.76, 8.14, 0.12]], "C": [[0.61, 7.32, 4.59], [2.16, 10.73, 2.9], [1.39, 8.86, 1.19], [10.5, 9.9, 2.98], [3.12, 6.54, 2.58], [0.27, 6.43, 1.67]], "Si": [[3.3, 3.22, 5.33], [8.38, 1.24, 0.73], [10.81, 6.17, 5.99], [7.38, 10.11, 9.42], [6.17, 9.28, 3.78], [9.39, 10.18, 10.54], [10.32, 5.3, 9.58], [1.51, 8.07, 7.55], [5.65, 5.49, 0.54], [4.19, 6.36, 5.77], [2.6, 4.35, 0.36], [7.4, 4.11, 7.3], [5.75, 1.14, 1.08], [0.27, 2.06, 8.92], [1.83, 10.23, 10.95], [3.53, 0.95, 0.17], [8.42, 2.48, 6.0], [8.23, 1.14, 3.23], [0.4, 1.76, 2.58], [7.6, 2.85, 9.22], [1.54, 3.84, 3.78], [10.68, 3.95, 5.17], [9.95, 3.26, 1.56], [5.13, 6.3, 9.27], [7.36, 0.38, 6.06], [10.56, 2.29, 6.75], [10.8, 0.3, 5.66], [1.9, 10.91, 4.75], [5.96, 3.22, 10.81], [3.75, 9.66, 3.2], [2.9, 2.7, 2.01], [0.36, 4.93, 0.61], [9.03, 10.1, 1.88], [7.21, 8.59, 1.83], [10.02, 8.29, 3.9], [8.79, 3.54, 3.72], [5.21, 3.43, 7.25], [3.18, 7.23, 10.22], [4.24, 9.41, 7.34], [9.64, 3.1, 10.17], [7.72, 5.62, 3.75], [8.07, 6.52, 0.5], [5.96, 9.88, 0.19], [4.77, 2.97, 3.46], [1.35, 6.2, 3.15], [6.6, 0.95, 8.24], [3.98, 9.44, 9.93], [0.99, 5.62, 7.98], [5.61, 5.16, 2.95], [0.24, 10.77, 9.31], [3.1, 8.11, 1.56], [10.72, 9.58, 7.32]]}}, "density": {"method": "It's an input.", "g_per_cm3": 2.49}, "pressure": {"method": "The static pressure at that density, in r²SCAN+rVV10 by our DFT code.", "known_error": "It was within 1.5 GPa of VASP's in 19 films. It depends on the quench, and isn't a prediction of a deposited film's stress.", "gpa": 0.3}, "thermal_conductivity": {"method": "Calculated by the harmonic theory of Allen and Feldman, in r²SCAN+rVV10 without spin, by our plane-wave PAW DFT code. That relaxed the cell's atoms again at its volume, to 0.003 eV/Å, and found its force constants by perturbation theory, at 500 eV and the k-point (¼, ¼, ¼). They were interpolated to 4×4×4 wavevectors. The long-ranged forces of the Born charges are left out in this cell, where the filled and empty levels at that k-point, which may be a defect's, lie within 0.5 eV, and the levels there are smeared by 0.05 eV. A mode's diffusivity sums its couplings to the others by the heat flux, and we gave that sum's delta function a Gaussian's standard deviation of 1.4 meV, which is four spacings of the lower half of the modes. The modes have Bose–Einstein statistics, and the structure is frozen at every temperature. Anharmonicity, the long free paths of sound waves, any electrons' heat and a film's interfaces are left out.", "known_error": "It failed its check, and can read far too low. For 17 films of silicon nitride, silicon and carbon at room temperature, it gave a median 0.7 of the measured value, and 0.4 to 1.0 for eight in ten. It told them apart no better than one constant does. Hydrogenated silicon came out at a third of the measured value, and a bulk diamond-like carbon at under a tenth. Three carbon films read 0.8 to 1.5 at room temperature, and 0.4 to 0.9 at 100 K.", "cautions": ["Some of these results are doubtful; see the notes after them."], "at_300_k_w_per_m_k": 0.782, "along_x_y_and_z_at_300_k_w_per_m_k": [0.744, 0.79, 0.81], "by_temperature_w_per_m_k": {"100 K": 0.402, "150 K": 0.569, "200 K": 0.673, "250 K": 0.739, "300 K": 0.782, "400 K": 0.831, "500 K": 0.856, "600 K": 0.871}, "notes_on_the_results": {"cautions": ["In this cell, halving or doubling the Gaussian changes the value at 100 K by 12%."]}}, "run_times": ["r²SCAN+rVV10 relaxation, perturbation theory and Allen–Feldman sums in our DFT code (100 atoms): 410 s on 16 vCPUs (AMD EPYC)."]}